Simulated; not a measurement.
{"formula": "RbAgTiTe3", "space_group": "P2_1/m", "property": "Bader charges", "method": {"name": "r²SCAN+rVV10, with Bader's analysis of the density", "program": "our DFT code", "known_error": "In our tests on over 100 crystals, our DFT code's and VASP's mean charges of an element differed by 0.01 e in the median, and by about 0.3 e at most, in perchlorates, where our DFT code's match a calculation with all the electrons."}, "notes": ["Sites are numbered by element in the order of the structure's list, and are given only where an element's atoms differ by 0.05 e or more.", "A Bader charge is not an oxidation state: in a salt it's usually smaller, and in an alloy it also counts how the atoms share the space.", "Our own script averages the atoms' charges, and gives any maximum of the density on a bond between two like atoms of a non-metal or metalloid to those atoms.", "The values leave out spin–orbit coupling.", "The remaining notes are on the crystal's structure and ground state.", "r²SCAN+rVV10 puts Cu's and Ag's filled d levels too high, so such a compound's gap is typically 0.6 to 1.1 eV too narrow, and can close.", "With spin–orbit coupling a gap in r²SCAN+rVV10 is usually too narrow, so it needn't be nearer the real one than the gap without."], "values": {"mean_charges_e": {"Rb": 0.78, "Ag": 0.05, "Ti": 1.54, "Te": -0.79}, "charges_of_unlike_sites_e": {"Te1": -0.83, "Te2": -0.67, "Te3": -0.86}, "mean_basin_volumes_Å3": {"Rb": 28.3, "Ag": 20.9, "Ti": 11.3, "Te": 40.2}}, "structure": {"cell": {"a": 8.959, "b": 4.103, "c": 10.648, "beta": 112.21}, "sites": [["Rb", "2e", 0.2458, 0.25, 0.2186], ["Ag", "2e", 0.4318, 0.25, 0.8974], ["Ti", "2e", 0.8018, 0.25, 0.335], ["Te", "2e", 0.3942, 0.25, 0.629], ["Te", "2e", 0.7697, 0.25, 0.0712], ["Te", "2e", 0.9636, 0.25, 0.6225]], "relaxed_in": "r²SCAN+rVV10", "starting_structure": "a calculated one, made by putting other elements into a structure from the Materials Project or the Crystallography Open Database and relaxing it with the learned potential PET-OMat"}, "ground_state": {"method": "r²SCAN+rVV10", "program": "our DFT code", "energy_above_hull_meV_per_atom": 23, "magnetic_order": "none"}, "notes_on_the_results": {"notes": ["The remaining notes are on the crystal's structure and ground state.", "Spin–orbit coupling takes the ground state's density of states at the Fermi level from 0.00 to 0.04 per eV per atom."]}, "run_times": {"this_property": ["Our DFT code, r²SCAN+rVV10 single point with Bader charges (12 atoms, 120 k-points): 23 s on 16 vCPUs (Intel Xeon)."]}}